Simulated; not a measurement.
{"formula": "La2NiO4", "space_group": "I4/mmm", "property": "band gap and magnetic moments under pressure", "method": {"name": "r²SCAN+U (U = 2.4 eV on Ni), from cells of slightly less and more volume with the shape and atoms relaxed, at 0 K", "program": "dft", "known_error": "In our tests of r²SCAN on nine mostly stiff crystals without moments, the gap's dE/d ln V was on average 1.0 eV from the measured one and its dE/dP 7 meV per GPa, though a soft crystal's error per GPa can be many times that, and those tests say nothing of a magnet's slopes."}, "notes": ["The remaining notes are on the crystal's structure and ground state.", "A measured crystal that otherwise matches it is reported with a distortion to a lower symmetry, which the calculated one lacks.", "A real form can lie above another if it is made at high pressure or temperature. DFT can also misrank two forms, as r²SCAN puts rutile above anatase, and hcp Co above bcc.", "In our tests on oxides of divalent Mn or Ni, the gap in r²SCAN with a U was mostly too narrow, by up to 1.8 eV.", "r²SCAN+U can choose the wrong magnetic order, or give one to a crystal that really has none."], "caution": "The crystal's structure or ground state is in some doubt; see the notes after the results.", "values": {"gap_slope_with_pressure_meV_per_GPa": -34.6, "gap_slope_with_log_volume_eV": 5.52, "least_direct_gap_slope_with_log_volume_eV": 4.65, "log_moment_slope_with_log_volume": 0.11, "hydrostatic_bulk_modulus_GPa": 159}, "structure": {"cell": {"a": 3.887, "c": 12.509}, "sites": [["La", "4e", 0, 0, 0.3637], ["Ni", "2a", 0, 0, 0], ["O", "4c", 0, 0.5, 0], ["O", "4e", 0, 0, 0.1776]], "relaxed_in": "r²SCAN+U (U = 2.4 eV on Ni)", "starting_structure": "a calculated one from the Materials Project"}, "ground_state": {"method": "r²SCAN+U", "program": "dft", "energy_above_hull_meV_per_atom": 16, "band_gap_eV": 1.73, "magnetic_order": "antiferromagnetic"}, "notes_on_the_results": {"notes": ["With 2% less and more volume (steps of 0.02 in ln V), and the shape and atoms relaxed, in the same magnetic order, the pressure changes by +3.33 and −3.04 GPa, which is a bulk modulus of 159 GPa. Each 1% of volume changes a by 0.36% and c by 0.27%.", "The r²SCAN+U gap changes by −113 meV when squeezed and by +107 meV when stretched, so dE/d ln V is 5.52 eV and dE/dP is −34.6 meV per GPa.", "The least direct gap changes by −95 meV when squeezed and by +91 meV when stretched, so its dE/d ln V is 4.65 eV and its dE/dP is −29.2 meV per GPa.", "The integral of the spin density's size, which is 0.28 μB per atom, changes by −0.24% when squeezed and by +0.20% when stretched, so d ln m/d ln V is 0.11.", "The remaining notes are on the crystal's structure and ground state.", "Another structure of this formula, a measured one (COD 1006044) in space group Cmce, lies 6 meV per atom below the crystal."]}, "run_times": {"this_property": ["r²SCAN+U relaxation in a fixed cell, 6 runs (14 atoms, 200 k-points, spin-polarised): from 19 s (3 steps) to 72 s (5 steps) on 16 vCPUs, summing to 3.4 min.", "r²SCAN+U single point with band energies, 3 runs (14 atoms, 200 k-points, bands at 47 k-points, spin-polarised): 9 to 30 s each on 16 vCPUs (AMD EPYC), summing to 49 s.", "Together these used 68 vCPU-minutes."]}}